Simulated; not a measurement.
{"formula": "C18H11BrCl2N2O", "space_group": "P-1", "property": "refractive index and optical absorption", "method": {"name": "r²SCAN+rVV10 by independent particles, moved to HSE06's gap, without excitons, local fields, phonons or spin–orbit coupling", "program": "dft", "known_error": "In our tests on three crystals of molecules or rare-gas atoms the refractive index was 6 to 9% too high, partly because their relaxed cells are denser than the measured ones."}, "notes": ["Local fields, which are strong in a molecule or a molecular ion, would lower the index most along its bonds, and can halve the birefringence, though they hardly changed a carbonate's.", "The onsets rest on HSE06's gap, which is too narrow in such crystals, and leave out excitons, which lower a real edge and so take back much of that error, or reverse it. In our two tests, that gap lay 0.3 and 0.4 eV above the measured edge of absorption.", "Coordinates of k are in the reciprocal axes of the conventional cell.", "The remaining notes are on the crystal's structure and ground state.", "In a crystal of molecules, the gap in r²SCAN+rVV10 was typically 35 to 45% narrower than by G₀W₀ in our tests."], "structure": {"cell": {"a": 8.703, "b": 9.362, "c": 11.552, "alpha": 102.9, "beta": 102.32, "gamma": 112.99}, "sites": [["C", "2i", 0.0231, 0.2208, 0.3389], ["C", "2i", 0.0473, 0.1982, 0.2212], ["C", "2i", 0.1057, 0.1669, 0.4251], ["C", "2i", 0.0922, 0.7119, 0.6302], ["C", "2i", 0.1227, 0.5322, 0.7648], ["C", "2i", 0.1495, 0.1233, 0.1903], ["C", "2i", 0.1615, 0.618, 0.6724], ["C", "2i", 0.2071, 0.0908, 0.395], ["C", "2i", 0.2271, 0.0693, 0.2774], ["C", "2i", 0.2625, 0.5261, 0.9787], ["C", "2i", 0.2652, 0.689, 0.5185], ["C", "2i", 0.2711, 0.6051, 0.8892], ["C", "2i", 0.278, 0.6054, 0.6028], ["C", "2i", 0.3948, 0.539, 0.6224], ["C", "2i", 0.3981, 0.5879, 0.0927], ["C", "2i", 0.423, 0.7528, 0.9197], ["C", "2i", 0.4387, 0.1811, 0.9673], ["C", "2i", 0.4527, 0.2651, 0.8821], ["H", "2i", 0.0183, 0.7657, 0.849], ["H", "2i", 0.0012, 0.5259, 0.7812], ["H", "2i", 0.0891, 0.1839, 0.5166], ["H", "2i", 0.0936, 0.4033, 0.7223], ["H", "2i", 0.1666, 0.1062, 0.0988], ["H", "2i", 0.2698, 0.05, 0.4629], ["H", "2i", 0.312, 0.7789, 0.3785], ["H", "2i", 0.3221, 0.0653, 0.9447], ["H", "2i", 0.3886, 0.5232, 0.1599], ["H", "2i", 0.4064, 0.6498, 0.4058], ["H", "2i", 0.4332, 0.8178, 0.8528], ["O", "2i", 0.1546, 0.7529, 0.5337], ["N", "2i", 0.3413, 0.7152, 0.432], ["N", "2i", 0.4957, 0.4873, 0.6405], ["Br", "2i", 0.3597, 0.9582, 0.2328], ["Cl", "2i", 0.0745, 0.3435, 0.9475], ["Cl", "2i", 0.281, 0.1817, 0.7401]], "relaxed_in": "r²SCAN+rVV10", "starting_structure": "a measured one from the Crystallography Open Database"}, "values": {"refractive_index_at_long_wavelengths": 1.88, "electronic_permittivity": 3.54, "refractive_index_at_589_nm": 1.97, "refractive_index_at_589_nm_by_polarisation": {"at 54° from b": 1.76, "at 9° from c": 1.93, "at 28° from a": 2.2}, "birefringence_at_long_wavelengths": 0.336, "birefringence_at_589_nm": 0.445, "abbe_number": 11, "onset_of_direct_absorption_at_1_per_μm_eV": 3.37, "onset_above_band_gap_eV": 0.1, "onset_of_direct_absorption_at_10_per_μm_eV": 3.47, "direct_absorption_at_589_nm_per_μm": 0, "efficiency_of_an_ideal_solar_cell_0.5_μm_thick_by_direct_absorption_percent": 1.9}, "ground_state": {"method": "r²SCAN+rVV10", "program": "dft", "energy_above_hull_meV_per_atom": 329, "magnetic_order": "none"}, "notes_on_the_results": {"notes": ["Every transition is moved up by 0.67 eV, which makes the least direct gap 3.34 eV, as in HSE06. The band gap in HSE06 is 3.26 eV, and without phonons nothing is absorbed between the two.", "The transition across r²SCAN+rVV10's least direct gap, at the zone-boundary point k = (0.5, 0, 0), is forbidden or nearly so: its Kane energy 2|p|²/m is under 0.01 eV. The first transition at that point whose mean Kane energy is 1 eV or more lies 0.21 eV higher.", "Some polarisation reaches 1 per μm at 3.35 eV, and at 3.95 eV all of them do, a spread of 0.60 eV. The first polarisation lies at 24° from a and the last at 54° from b, 89° apart.", "Up to 10 eV, the mean ε₂, smoothed by 0.1 eV, has peaks of 5.1 at 3.6 eV, 1.4 at 4.7 eV, 4.3 at 5.4 eV and 2.7 at 8.9 eV.", "The remaining notes are on the crystal's structure and ground state.", "Its volume ends 5% smaller than in the measured structure from which it began. The calculation leaves out thermal and zero-point expansion."]}, "run_times": {"this_property": ["HSE06 single point with band energies (70 atoms, 12 k-points, bands at 6 k-points): 79 s on 32 vCPUs (Intel Xeon).", "r²SCAN+rVV10 single point with independent-particle optics (70 atoms, 36 k-points, 303 bands, k·p interpolation between the k-points): 2.2 min on 16 vCPUs (Intel Xeon).", "r²SCAN+rVV10 single point with independent-particle optics (70 atoms, 36 k-points, 1 k-point for the optics, 102 empty bands): 81 s on 16 vCPUs (Intel Xeon).", "Together these used 99 vCPU-minutes."]}}